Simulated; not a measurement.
{"formula": "Sr2YAg", "space_group": "P4mm", "property": "relaxed structure and formation energy", "method": {"name": "r²SCAN", "program": "dft", "known_error": "On alloys and other crystals with few anions or none in our tests, it missed measured formation enthalpies by 0.05 eV per atom and volumes by 1.5% on average. Its competing phases and elements may have used any of our builds. Put on one zero, their energies agreed within 0.13 meV per atom in nine of ten, but about one magnetic run in fifty ended in another state."}, "notes": ["A learned potential took the relaxation's first steps, and DFT finished it. No distortion of lower symmetry was looked for, except any that an order of spins or orbitals brings, so the crystal may be unstable against one.", "In our tests the cohesive energies of 22 transition metals missed by 0.4 eV per atom on average, and a compound carries its elements' errors in proportion.", "The states at the Fermi level are averaged over about 0.1 eV.", "A label such as Sr1 counts that element's sites, in the structure's order.", "Our list of phases has no other structure of this formula, so none was compared."], "values": {"formation_energy_eV_per_atom": null, "energy_above_hull_meV_per_atom": null, "cohesive_energy_eV_per_atom": 2.72, "band_gap_eV": 0.0, "states_at_fermi_level_per_eV_per_atom": 0.53, "unenhanced_sommerfeld_coefficient_mJ_per_K2_per_mol_of_atoms": 1.25, "density_g_per_cm3": 4.13, "volume_Å3_per_atom": 37.36, "magnetic_order": "antiferromagnetic", "kind_of_order_is_decided_in_this_method": true, "net_moment_μB_per_formula_unit": 0.0, "dimensions_of_bonding": 3, "is_polar": true, "nearest_neighbours_Å": {"Y–Ag": 3.05, "Sr–Ag": 3.49, "Sr–Sr": 3.83}, "neighbours": {"Sr1": "4 Ag at 3.49 Å, 1 Y at 3.60 Å and 8 Sr (4 at 3.83 and 4 at 4.47 Å)", "Sr2": "8 Sr (4 at 3.83 and 4 at 4.47 Å), 4 Y at 4.06 Å and 1 Ag at 4.44 Å", "Y": "4 Ag at 3.05 Å, 5 Sr (1 at 3.60 and 4 at 4.06 Å) and 4 Y at 3.83 Å", "Ag": "4 Y at 3.05 Å and 4 Sr at 3.49 Å"}, "shortest_distances_of_other_pairs_Å": {"Ag–Ag": 3.83}, "lowest_mixture_of_other_formulas": [{"formula": "YAg", "space_group": "Pm-3m", "share_of_atoms": 0.5, "formation_energy_eV_per_atom": -0.323, "structure_is_from": "the Materials Project"}, {"formula": "Sr", "share_of_atoms": 0.5}], "energy_above_that_mixture_meV_per_atom": null}, "structure": {"cell": {"a": 3.829, "c": 10.191}, "sites": [["Sr", "1a", 0, 0, 0], ["Sr", "1b", 0.5, 0.5, 0.3494], ["Y", "1a", 0, 0, 0.6463], ["Ag", "1b", 0.5, 0.5, 0.7847]], "relaxed_in": "r²SCAN", "before_relaxation": {"source": "a calculated one from the Alexandria database", "space_group": "P4mm", "cell": {"a": 3.851, "c": 10.044}, "sites": [["Sr", "1a", 0, 0, 0], ["Sr", "1b", 0.5, 0.5, 0.3467], ["Y", "1a", 0, 0, 0.6373], ["Ag", "1b", 0.5, 0.5, 0.7833]]}}, "notes_on_the_results": {"notes": ["The hull is built from a list of measured and predicted phases of these elements, in the same method. Most of those were relaxed by a learned potential and then loosely by DFT, which in a few left the potential's cell as it was. Unlike the crystal, the competing phases and elements weren't searched for opposed orders of spins that no one atom holds, which could lower some of them.", "The formation energy is relative to fcc Sr (ferromagnetic in r²SCAN, unlike the real metal; the moments lower that metal by about 8 meV per Sr atom), hcp Y (ferromagnetic in r²SCAN, unlike the real metal; the moments lower that metal by about 40 meV per Y atom) and fcc Ag. The magnetic state that is counted for Sr may not be the lowest in this method, and a lower one would raise the formation energy.", "Each spin is spread over several atoms or lies between them. The spin density's absolute value adds up to 1.14 μB per formula unit, and the moments within atomic spheres, without their signs, to 0.18. The state that counts as parallel spins has a net moment of 0.62 μB per formula unit, though part of that state's own spin density is opposed, so that its absolute value adds up to 1.29. DFT often gives a metal weak moments that the real one lacks, so this one's may not be real."]}, "run_times": {"relaxation_and_ground_state": ["The learned potential PET-MAD, first guess at the structure, which DFT may not use (4 atoms): 13 s on 4 vCPUs (AMD EPYC).", "r²SCAN single point, 7 runs: from 8 s (4 atoms, 256 k-points, light settings) to 91 s (8 atoms, 128 k-points, spin-polarised, light settings) on 4 vCPUs, summing to 4.1 min.", "r²SCAN relaxation (4 atoms, 256 k-points, spin-polarised, 6 steps): 72 s on 4 vCPUs (AMD EPYC).", "r²SCAN relaxation, 2 runs (4 atoms, 1,440 k-points): 23 s (5 steps) and 50 s (spin-polarised, 4 steps) on 16 vCPUs (AMD EPYC).", "r²SCAN single point, 17 runs (spin-polarised): from 11 s (4 atoms, 128 k-points, light settings) to 5.0 min (8 atoms, 784 k-points) on 4 vCPUs (Intel Xeon), summing to 18 min.", "r²SCAN single point, 2 runs (8 atoms, 1,734 k-points, spin-polarised): 2.0 to 4.4 min each on 16 vCPUs (Intel Xeon).", "r²SCAN relaxation (8 atoms, 128 k-points, spin-polarised, 5 steps): 1.9 min on 4 vCPUs (Intel Xeon).", "r²SCAN relaxation, 2 runs (8 atoms, 784 k-points, spin-polarised): 31 min (5 steps) and 47 min (4 steps) on 4 vCPUs (Intel Xeon).", "r²SCAN single point with band energies (8 atoms, 784 k-points, bands at 96 k-points, spin-polarised): 4.8 min on 4 vCPUs (Intel Xeon).", "Together these used 9.3 vCPU-hours."]}}